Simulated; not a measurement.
{"formula": "Mg2RhPd9", "space_group": "P4/mmm", "property": "altermagnetism and spin splitting", "method": {"name": "r²SCAN", "program": "dft", "known_error": "Its classing of a given order agreed with a second analysis for all 137 antiferromagnets in our tests, so it is as sure as the calculated order and structure."}, "notes": ["The remaining notes are on the crystal's structure and ground state.", "r²SCAN can give a metal moments that are too large, or that the real one lacks, and can choose the wrong order."], "caution": "The crystal's structure or ground state is in some doubt; see the notes after the results.", "structure": {"cell": {"a": 3.903, "c": 11.817}, "sites": [["Mg", "2g", 0, 0, 0.334], ["Rh", "1a", 0, 0, 0], ["Pd", "1c", 0.5, 0.5, 0], ["Pd", "2e", 0, 0.5, 0.5], ["Pd", "2h", 0.5, 0.5, 0.3318], ["Pd", "4i", 0, 0.5, 0.164]], "relaxed_in": "r²SCAN", "starting_structure": "a calculated one from the Alexandria database"}, "values": {"is_altermagnet": false, "largest_spin_moment_within_a_sphere_μB": 1.04}, "ground_state": {"method": "r²SCAN", "program": "dft", "energy_above_hull_meV_per_atom": 38, "magnetic_order": "antiferromagnetic", "kind_of_order_is_decided_in_this_method": false}, "notes_on_the_results": {"notes": ["In the calculated order, spins are parallel out to 11.71 Å, and opposed in all of the Rh–Rh pairs at 11.82 Å and in none at 12.34 Å. The real crystal's pattern can be another.", "It isn't an altermagnet, since a translation takes one spin's atoms to the other's, which makes the two spins' bands the same at every k-point. None of the orders that were searched is one.", "The remaining notes are on the crystal's structure and ground state.", "The magnetic order is undecided, since the lowest states are too close to rank with confidence.", "The ground state leaves out spin–orbit coupling, which is strong on Rh, and can change or remove the moments, and with them the order and any gap."]}}